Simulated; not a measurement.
{"formula": "BaMoO4", "space_group": "I4_1/a", "property": "the electronic and static permittivities, Born charges and optical vibrations at Γ", "method": {"name": "the dielectric response, starting from the crystal as relaxed in PBE0", "program": "our DFT code", "run_in": "PBE0", "as_run": ["Our DFT code calculated the response to a field and the vibrations at Γ by perturbation theory in PBE0, for the relaxed crystal. The force constants come from a coarser k-mesh than usual, and are corrected by the change that r²SCAN shows between the two."], "by_quantity": ["birefringence: PBE0, of the electrons alone, at long wavelengths; in size", "refractive index: PBE0, of the electrons alone, at long wavelengths"], "in_general": "Perturbation theory gives the electronic permittivity and, except in most magnets, the Born charges. Where it can't take the ground state's functional, another stands in. Harmonic vibrations give the ions' part. Against measurements, r²SCAN's electronic permittivity was typically 5% off (HSE06's 2%), at worst 31% high or 66% low, and the top frequency 3%. Across 120 crystals, r²SCAN's static permittivity was typically 4% off below 20, and 21% above. Our DFT code gives the electrons' response and force constants. A repeat uses VASP. Our own scripts take slopes where runs give only forces or Berry phases, impose symmetry and sum rules, find the modes, and apply Gonze and Lee's formulas."}, "notes": ["Our DFT code calculated the response to a field and the vibrations at Γ by perturbation theory in PBE0, for the relaxed crystal. The force constants come from a coarser k-mesh than usual, and are corrected by the change that r²SCAN shows between the two."], "structure": {"origin_choice": 2, "cell": {"a": 5.62, "c": 12.788}, "sites": [["Ba", "4a", 0, 0.25, 0.125], ["Mo", "4b", 0, 0.25, 0.625], ["O", "16f", 0.1181, 0.0184, 0.7016]], "relaxed_in": "PBE0", "starting_structure": "a measured one from the Crystallography Open Database"}, "values": {"electronic_permittivity": 3.21, "static_permittivity": 9.8, "refractive_index": 1.79, "birefringence": 0.009, "lowest_optical_vibration_at_Γ_in_cm⁻¹": 80, "highest_vibration_at_Γ_without_the_longitudinal_shift_in_cm⁻¹": 938, "highest_vibration_at_Γ_with_the_longitudinal_shift_in_cm⁻¹": 938}, "notes_on_the_results": {"notes": ["Electronic permittivity ε∞, with the ions held: 3.22 in the plane of a and b and 3.18 along c, with a mean of 3.21. Well below the gap and above the vibrations, the mean gives a refractive index of 1.790, and the birefringence is 0.009, with the lower index for a field along c.", "Born charges in e, as means over directions: Ba +3.02, Mo +4.21, O −1.81 (principal values −3.42, −1.14 and −0.87).", "Static permittivity, with the ions free and the cell held: 10.4 in the plane of a and b and 8.40 along c, with a mean of 9.76. Of the 6.56 that the ions add to the mean, 3.13 comes from the vibration at 102 cm⁻¹ (kinetic energy 52% O, 35% Ba and 12% Mo), 1.26 from that at 118 cm⁻¹ (53% Ba, 31% Mo and 16% O) and 0.92 from that at 136 cm⁻¹ (67% O, 19% Ba and 14% Mo). The polar vibrations' mean frequency, weighted by what each adds and taken over inverse squares, is 121 cm⁻¹.", "Optical vibrations at Γ, without the longitudinal shift, run from 80 to 938 cm⁻¹, and number 33. The lowest one's kinetic energy is 52% Mo, 26% Ba and 22% O, and the highest one's 100% O. With the field that a long polar wave brings, the polar vibrations reach 936 cm⁻¹ at most, so the highest frequency is still the 938 of one that isn't polar."]}, "run_times": {"this_calculation": ["Our DFT code, PBE0 DFPT Γ-point phonons with their ground state (12 atoms, 3×3×3 k-mesh): 4.7 min on 16 vCPUs (Intel Xeon).", "Our DFT code, r²SCAN DFPT Γ-point phonons with their ground state, 2 runs (12 atoms): 1.8 min (3×3×3 k-mesh) and 4.9 min (4×4×4 k-mesh) on 16 vCPUs (Intel Xeon).", "Our DFT code, PBE0 single point (12 atoms, 16 k-points): 49 s on 16 vCPUs (Intel Xeon).", "Our DFT code, PBE0 DFPT permittivity and Born charges with their ground state (12 atoms, 16 k-points): 3.5 min on 16 vCPUs (Intel Xeon).", "Together these used 4.2 vCPU-hours."]}}